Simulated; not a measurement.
{"series": "dissociative adsorption, as the crystal changes (reaction: H₂S(g) → SH* + H*; face: (110); cover of the other sites: none; site: two bonded surface atoms)", "what_changes": "the crystal", "about": "These values are gathered from the members' own records, and the series may have further members that aren't given here. A pair of members is compared in the methods that have both. The methods disagree on it if two put it in opposite orders, each by more than any stated margin, and it's otherwise too close to tell if one is within that margin. Signs are counted likewise. A percentage is null where the mean size is within the margin. Agreement between methods doesn't show that they're right.", "quantities": [{"quantity": "the barrier from the lowest earlier minimum on the surface to the saddle, in eV", "methods_and_checks": ["Plane-wave PAW DFT on slabs in VASP 6.6.1, with no zero-point terms. A learned potential proposed the structures, r²SCAN+rVV10 converged them, and any other method is a single point on those. This sort of step missed our check against measurements. Against 3 measured activation energies of hydrides' and HCl's sticking on Si(001) and Ge(001), with zero-point terms added and the lowest of our mechanisms for each, r²SCAN+rVV10 was off by 0.33 eV on average (98% of their mean size), and too low in each. On the same structures the error was 0.26 eV (77%) in HSE06-D3(BJ), 0.21 eV (62%) in rev-vdW-DF2, 0.19 eV (57%) in RPBE. An apparent activation energy of sticking is only a rough measure of the saddle's energy from the gas. These checks, and any counts of repeated searches, are from calculations in our DFT code, another code. On our DFT code's structures for 81 cases, VASP's barriers and energies differed from that code's by a mean 0.016 eV in r²SCAN+rVV10 (1.4% of their mean size), by 0.009 eV or less in HSE06-D3(BJ) and RPBE (under 1%), and by 0.031 eV in rev-vdW-DF2 (3%). In the 38 quickest of 64 cases that were repeated whole, r²SCAN+rVV10's values differed by a median 0.013 eV (1%). But three of those searches ended with another path or site, and had values up to fourfold, or 1.5 eV, apart. RPBE has no dispersion term, so can put a state that dispersion binds, as it does a large adsorbed molecule, far too high. The methods' agreement is therefore also counted without it."], "members": [{"member": "AlAs, at two bonded surface atoms (bare Al and bare As)", "r²SCAN+rVV10": 0.89, "HSE06-D3(BJ)": 0.96, "rev-vdW-DF2": 0.87, "RPBE": 0.85}, {"member": "GaP, at two bonded surface atoms (bare Ga and bare P)", "r²SCAN+rVV10": 0.87, "HSE06-D3(BJ)": 0.94, "rev-vdW-DF2": 0.85, "RPBE": 0.81}, {"member": "InP, at two bonded surface atoms (bare In and bare P)", "r²SCAN+rVV10": 0.86, "HSE06-D3(BJ)": 0.93, "rev-vdW-DF2": 0.84, "RPBE": 0.78}], "agreement": {"margin": 0.03, "all methods but RPBE": {"on_each_member's_sign": {"agree": 3, "disagree": 0}, "on_each_pair's_order": {"agree": 0, "disagree": 0, "too_close_to_tell": 3}}, "all methods": {"on_each_member's_sign": {"agree": 3, "disagree": 0}, "on_each_pair's_order": {"agree": 0, "disagree": 0, "too_close_to_tell": 3}}, "HSE06-D3(BJ) against r²SCAN+rVV10": {"on_each_member's_sign": {"agree": 3, "disagree": 0}, "on_each_pair's_order": {"agree": 0, "disagree": 0, "too_close_to_tell": 3}, "mean_difference": 0.07, "mean_absolute_difference_as_percent_of_the_mean_size": 8.0, "mean_absolute_difference_in_changes_between_members_as_percent_of_their_mean_size": null}, "rev-vdW-DF2 against r²SCAN+rVV10": {"on_each_member's_sign": {"agree": 3, "disagree": 0}, "on_each_pair's_order": {"agree": 0, "disagree": 0, "too_close_to_tell": 3}, "mean_difference": -0.02, "mean_absolute_difference_as_percent_of_the_mean_size": 2.3, "mean_absolute_difference_in_changes_between_members_as_percent_of_their_mean_size": null}, "RPBE against r²SCAN+rVV10": {"on_each_member's_sign": {"agree": 3, "disagree": 0}, "on_each_pair's_order": {"agree": 0, "disagree": 0, "too_close_to_tell": 3}, "mean_difference": -0.06, "mean_absolute_difference_as_percent_of_the_mean_size": 6.9, "mean_absolute_difference_in_changes_between_members_as_percent_of_their_mean_size": null}}}, {"quantity": "the largest rise on the whole way from the reactants to the products, any desorption included, in eV", "methods_and_checks": ["Plane-wave PAW DFT on slabs in VASP 6.6.1, with no zero-point terms. A learned potential proposed the structures, r²SCAN+rVV10 converged them, and any other method is a single point on those. This sort of step missed our check against measurements. Against 3 measured activation energies of hydrides' and HCl's sticking on Si(001) and Ge(001), with zero-point terms added and the lowest of our mechanisms for each, r²SCAN+rVV10 was off by 0.33 eV on average (98% of their mean size), and too low in each. On the same structures the error was 0.26 eV (77%) in HSE06-D3(BJ), 0.21 eV (62%) in rev-vdW-DF2, 0.19 eV (57%) in RPBE. An apparent activation energy of sticking is only a rough measure of the saddle's energy from the gas. These checks, and any counts of repeated searches, are from calculations in our DFT code, another code. On our DFT code's structures for 81 cases, VASP's barriers and energies differed from that code's by a mean 0.016 eV in r²SCAN+rVV10 (1.4% of their mean size), by 0.009 eV or less in HSE06-D3(BJ) and RPBE (under 1%), and by 0.031 eV in rev-vdW-DF2 (3%). In the 38 quickest of 64 cases that were repeated whole, r²SCAN+rVV10's values differed by a median 0.013 eV (1%). But three of those searches ended with another path or site, and had values up to fourfold, or 1.5 eV, apart. RPBE has no dispersion term, so can put a state that dispersion binds, as it does a large adsorbed molecule, far too high. The methods' agreement is therefore also counted without it."], "members": [{"member": "AlAs, at two bonded surface atoms (bare Al and bare As)", "r²SCAN+rVV10": 0.89, "HSE06-D3(BJ)": 0.96, "rev-vdW-DF2": 0.87, "RPBE": 0.85}, {"member": "GaP, at two bonded surface atoms (bare Ga and bare P)", "r²SCAN+rVV10": 0.87, "HSE06-D3(BJ)": 0.94, "rev-vdW-DF2": 0.85, "RPBE": 0.81}, {"member": "InP, at two bonded surface atoms (bare In and bare P)", "r²SCAN+rVV10": 0.86, "HSE06-D3(BJ)": 0.93, "rev-vdW-DF2": 0.84, "RPBE": 0.78}], "agreement": {"margin": 0.03, "all methods but RPBE": {"on_each_member's_sign": {"agree": 3, "disagree": 0}, "on_each_pair's_order": {"agree": 0, "disagree": 0, "too_close_to_tell": 3}}, "all methods": {"on_each_member's_sign": {"agree": 3, "disagree": 0}, "on_each_pair's_order": {"agree": 0, "disagree": 0, "too_close_to_tell": 3}}, "HSE06-D3(BJ) against r²SCAN+rVV10": {"on_each_member's_sign": {"agree": 3, "disagree": 0}, "on_each_pair's_order": {"agree": 0, "disagree": 0, "too_close_to_tell": 3}, "mean_difference": 0.07, "mean_absolute_difference_as_percent_of_the_mean_size": 8.0, "mean_absolute_difference_in_changes_between_members_as_percent_of_their_mean_size": null}, "rev-vdW-DF2 against r²SCAN+rVV10": {"on_each_member's_sign": {"agree": 3, "disagree": 0}, "on_each_pair's_order": {"agree": 0, "disagree": 0, "too_close_to_tell": 3}, "mean_difference": -0.02, "mean_absolute_difference_as_percent_of_the_mean_size": 2.3, "mean_absolute_difference_in_changes_between_members_as_percent_of_their_mean_size": null}, "RPBE against r²SCAN+rVV10": {"on_each_member's_sign": {"agree": 3, "disagree": 0}, "on_each_pair's_order": {"agree": 0, "disagree": 0, "too_close_to_tell": 3}, "mean_difference": -0.06, "mean_absolute_difference_as_percent_of_the_mean_size": 6.9, "mean_absolute_difference_in_changes_between_members_as_percent_of_their_mean_size": null}}}, {"quantity": "the saddle's energy from the gas, in eV", "methods_and_checks": ["Plane-wave PAW DFT on slabs in VASP 6.6.1, with no zero-point terms. A learned potential proposed the structures, r²SCAN+rVV10 converged them, and any other method is a single point on those. This sort of step missed our check against measurements. Against 3 measured activation energies of hydrides' and HCl's sticking on Si(001) and Ge(001), with zero-point terms added and the lowest of our mechanisms for each, r²SCAN+rVV10 was off by 0.33 eV on average (98% of their mean size), and too low in each. On the same structures the error was 0.26 eV (77%) in HSE06-D3(BJ), 0.21 eV (62%) in rev-vdW-DF2, 0.19 eV (57%) in RPBE. An apparent activation energy of sticking is only a rough measure of the saddle's energy from the gas. These checks, and any counts of repeated searches, are from calculations in our DFT code, another code. On our DFT code's structures for 81 cases, VASP's barriers and energies differed from that code's by a mean 0.016 eV in r²SCAN+rVV10 (1.4% of their mean size), by 0.009 eV or less in HSE06-D3(BJ) and RPBE (under 1%), and by 0.031 eV in rev-vdW-DF2 (3%). In the 38 quickest of 64 cases that were repeated whole, r²SCAN+rVV10's values differed by a median 0.013 eV (1%). But three of those searches ended with another path or site, and had values up to fourfold, or 1.5 eV, apart. RPBE has no dispersion term, so can put a state that dispersion binds, as it does a large adsorbed molecule, far too high. The methods' agreement is therefore also counted without it."], "members": [{"member": "AlAs, at two bonded surface atoms (bare Al and bare As)", "r²SCAN+rVV10": -0.21, "HSE06-D3(BJ)": -0.23, "rev-vdW-DF2": -0.13, "RPBE": 0.36}, {"member": "GaP, at two bonded surface atoms (bare Ga and bare P)", "r²SCAN+rVV10": -0.09, "HSE06-D3(BJ)": -0.11, "rev-vdW-DF2": -0.03, "RPBE": 0.49}, {"member": "InP, at two bonded surface atoms (bare In and bare P)", "r²SCAN+rVV10": -0.03, "HSE06-D3(BJ)": -0.04, "rev-vdW-DF2": 0.02, "RPBE": 0.46}], "agreement": {"margin": 0.03, "all methods but RPBE": {"on_each_member's_sign": {"agree": 1, "disagree": 0, "too_close_to_tell": 2}, "on_each_pair's_order": {"agree": 3, "disagree": 0}}, "all methods": {"on_each_member's_sign": {"agree": 0, "disagree": 3}, "on_each_pair's_order": {"agree": 2, "disagree": 0, "too_close_to_tell": 1}}, "HSE06-D3(BJ) against r²SCAN+rVV10": {"on_each_member's_sign": {"agree": 2, "disagree": 0, "too_close_to_tell": 1}, "on_each_pair's_order": {"agree": 3, "disagree": 0}, "mean_difference": -0.0167, "mean_absolute_difference_as_percent_of_the_mean_size": 15.2, "mean_absolute_difference_in_changes_between_members_as_percent_of_their_mean_size": 5.6}, "rev-vdW-DF2 against r²SCAN+rVV10": {"on_each_member's_sign": {"agree": 1, "disagree": 0, "too_close_to_tell": 2}, "on_each_pair's_order": {"agree": 3, "disagree": 0}, "mean_difference": 0.0633, "mean_absolute_difference_as_percent_of_the_mean_size": 57.6, "mean_absolute_difference_in_changes_between_members_as_percent_of_their_mean_size": 16.7}, "RPBE against r²SCAN+rVV10": {"on_each_member's_sign": {"agree": 0, "disagree": 2, "too_close_to_tell": 1}, "on_each_pair's_order": {"agree": 2, "disagree": 0, "too_close_to_tell": 1}, "mean_difference": 0.547, "mean_absolute_difference_as_percent_of_the_mean_size": 497.0, "mean_absolute_difference_in_changes_between_members_as_percent_of_their_mean_size": 50.0}}}, {"quantity": "the adsorption energy, in eV", "methods_and_checks": ["Plane-wave PAW DFT on slabs in VASP 6.6.1, with no zero-point terms. A learned potential proposed the structures, r²SCAN+rVV10 converged them, and any other method is a single point on those. This sort of step missed our check against measurements. Against 3 measured activation energies of hydrides' and HCl's sticking on Si(001) and Ge(001), with zero-point terms added and the lowest of our mechanisms for each, r²SCAN+rVV10 was off by 0.33 eV on average (98% of their mean size), and too low in each. On the same structures the error was 0.26 eV (77%) in HSE06-D3(BJ), 0.21 eV (62%) in rev-vdW-DF2, 0.19 eV (57%) in RPBE. An apparent activation energy of sticking is only a rough measure of the saddle's energy from the gas. These checks, and any counts of repeated searches, are from calculations in our DFT code, another code. On our DFT code's structures for 81 cases, VASP's barriers and energies differed from that code's by a mean 0.016 eV in r²SCAN+rVV10 (1.4% of their mean size), by 0.009 eV or less in HSE06-D3(BJ) and RPBE (under 1%), and by 0.031 eV in rev-vdW-DF2 (3%). In the 38 quickest of 64 cases that were repeated whole, r²SCAN+rVV10's values differed by a median 0.013 eV (1%). But three of those searches ended with another path or site, and had values up to fourfold, or 1.5 eV, apart. RPBE has no dispersion term, so can put a state that dispersion binds, as it does a large adsorbed molecule, far too high. The methods' agreement is therefore also counted without it."], "members": [{"member": "AlAs, at two bonded surface atoms (bare Al and bare As)", "r²SCAN+rVV10": -1.1, "HSE06-D3(BJ)": -1.18, "rev-vdW-DF2": -1.0, "RPBE": -0.49}, {"member": "GaP, at two bonded surface atoms (bare Ga and bare P)", "r²SCAN+rVV10": -0.96, "HSE06-D3(BJ)": -1.05, "rev-vdW-DF2": -0.88, "RPBE": -0.33}, {"member": "InP, at two bonded surface atoms (bare In and bare P)", "r²SCAN+rVV10": -0.89, "HSE06-D3(BJ)": -0.97, "rev-vdW-DF2": -0.81, "RPBE": -0.32}], "agreement": {"margin": 0.03, "all methods but RPBE": {"on_each_member's_sign": {"agree": 3, "disagree": 0}, "on_each_pair's_order": {"agree": 3, "disagree": 0}}, "all methods": {"on_each_member's_sign": {"agree": 3, "disagree": 0}, "on_each_pair's_order": {"agree": 2, "disagree": 0, "too_close_to_tell": 1}}, "HSE06-D3(BJ) against r²SCAN+rVV10": {"on_each_member's_sign": {"agree": 3, "disagree": 0}, "on_each_pair's_order": {"agree": 3, "disagree": 0}, "mean_difference": -0.0833, "mean_absolute_difference_as_percent_of_the_mean_size": 8.5, "mean_absolute_difference_in_changes_between_members_as_percent_of_their_mean_size": 4.8}, "rev-vdW-DF2 against r²SCAN+rVV10": {"on_each_member's_sign": {"agree": 3, "disagree": 0}, "on_each_pair's_order": {"agree": 3, "disagree": 0}, "mean_difference": 0.0867, "mean_absolute_difference_as_percent_of_the_mean_size": 8.8, "mean_absolute_difference_in_changes_between_members_as_percent_of_their_mean_size": 9.5}, "RPBE against r²SCAN+rVV10": {"on_each_member's_sign": {"agree": 3, "disagree": 0}, "on_each_pair's_order": {"agree": 2, "disagree": 0, "too_close_to_tell": 1}, "mean_difference": 0.603, "mean_absolute_difference_as_percent_of_the_mean_size": 61.4, "mean_absolute_difference_in_changes_between_members_as_percent_of_their_mean_size": 28.6}}}, {"quantity": "the reaction energy, in eV", "methods_and_checks": ["Plane-wave PAW DFT on slabs in VASP 6.6.1, with no zero-point terms. A learned potential proposed the structures, r²SCAN+rVV10 converged them, and any other method is a single point on those. This sort of step missed our check against measurements. Against 3 measured activation energies of hydrides' and HCl's sticking on Si(001) and Ge(001), with zero-point terms added and the lowest of our mechanisms for each, r²SCAN+rVV10 was off by 0.33 eV on average (98% of their mean size), and too low in each. On the same structures the error was 0.26 eV (77%) in HSE06-D3(BJ), 0.21 eV (62%) in rev-vdW-DF2, 0.19 eV (57%) in RPBE. An apparent activation energy of sticking is only a rough measure of the saddle's energy from the gas. These checks, and any counts of repeated searches, are from calculations in our DFT code, another code. On our DFT code's structures for 81 cases, VASP's barriers and energies differed from that code's by a mean 0.016 eV in r²SCAN+rVV10 (1.4% of their mean size), by 0.009 eV or less in HSE06-D3(BJ) and RPBE (under 1%), and by 0.031 eV in rev-vdW-DF2 (3%). In the 38 quickest of 64 cases that were repeated whole, r²SCAN+rVV10's values differed by a median 0.013 eV (1%). But three of those searches ended with another path or site, and had values up to fourfold, or 1.5 eV, apart. RPBE has no dispersion term, so can put a state that dispersion binds, as it does a large adsorbed molecule, far too high. The methods' agreement is therefore also counted without it."], "members": [{"member": "AlAs, at two bonded surface atoms (bare Al and bare As)", "r²SCAN+rVV10": -1.29, "HSE06-D3(BJ)": -1.38, "rev-vdW-DF2": -1.16, "RPBE": -0.7}, {"member": "GaP, at two bonded surface atoms (bare Ga and bare P)", "r²SCAN+rVV10": -1.25, "HSE06-D3(BJ)": -1.34, "rev-vdW-DF2": -1.13, "RPBE": -0.61}, {"member": "InP, at two bonded surface atoms (bare In and bare P)", "r²SCAN+rVV10": -1.16, "HSE06-D3(BJ)": -1.25, "rev-vdW-DF2": -1.04, "RPBE": -0.6}], "agreement": {"margin": 0.03, "all methods but RPBE": {"on_each_member's_sign": {"agree": 3, "disagree": 0}, "on_each_pair's_order": {"agree": 2, "disagree": 0, "too_close_to_tell": 1}}, "all methods": {"on_each_member's_sign": {"agree": 3, "disagree": 0}, "on_each_pair's_order": {"agree": 1, "disagree": 0, "too_close_to_tell": 2}}, "HSE06-D3(BJ) against r²SCAN+rVV10": {"on_each_member's_sign": {"agree": 3, "disagree": 0}, "on_each_pair's_order": {"agree": 3, "disagree": 0}, "mean_difference": -0.09, "mean_absolute_difference_as_percent_of_the_mean_size": 7.3, "mean_absolute_difference_in_changes_between_members_as_percent_of_their_mean_size": 0.0}, "rev-vdW-DF2 against r²SCAN+rVV10": {"on_each_member's_sign": {"agree": 3, "disagree": 0}, "on_each_pair's_order": {"agree": 2, "disagree": 0, "too_close_to_tell": 1}, "mean_difference": 0.123, "mean_absolute_difference_as_percent_of_the_mean_size": 10.0, "mean_absolute_difference_in_changes_between_members_as_percent_of_their_mean_size": 7.7}, "RPBE against r²SCAN+rVV10": {"on_each_member's_sign": {"agree": 3, "disagree": 0}, "on_each_pair's_order": {"agree": 2, "disagree": 0, "too_close_to_tell": 1}, "mean_difference": 0.597, "mean_absolute_difference_as_percent_of_the_mean_size": 48.4, "mean_absolute_difference_in_changes_between_members_as_percent_of_their_mean_size": 61.5}}}]}